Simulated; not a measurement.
{"case": "O as an interstitial at the interface of PtSi(110) on Si(111)", "method": "The results below are calculated by density functional theory, and not measured. Each follows the name of its functional. The learned potential PET-MAD relaxed 330 starting structures. From its lowest, the roomiest holes and displacements of the best, r²SCAN in our DFT code (PAW, 500 eV, Gaussian smearing of 0.1 eV) relaxed 35 to 0.02 eV/Å on a shifted 3×2 k-mesh, and gave the listed sites' values on 6×4. The slab has a dipole correction. Its two ends are held, at the distance that PET-MAD's relaxation or else the clean cell gave, unless r²SCAN's stress across it was over 0.3 GPa and so reset that. HSE06, also in our DFT code, ran on the whole cell at r²SCAN's structures. Its value is its difference from r²SCAN on 3×2, added to r²SCAN's. Taking that on 2×1 instead moves the energies and shifts that are given by up to 0.05 eV. For 4 of HSE06's sites our DFT code warned that a state with a gap or unpaired electrons might lie lower, which wasn't pursued. Band edges are the bulk crystal's in the same functional, placed in the cell by the potential at its atoms. For the lower density, only each region's lowest site, and any undistorted rival of a distorted one, were relaxed again by r²SCAN in a wider cell, with spin where they had it and values on 3×3. The meshes leave a change of under about 0.03 eV between the densities unresolved. A site has spin only where a moment is given. Nothing has spin–orbit coupling.", "check_against_measurements": "This method failed its check against measurements: r²SCAN missed 14 segregation and partition energies at silicides and germanides by 0.46 eV (root mean square), against 0.28 eV for guessing zero, though nearly all of those rest on one study each and about half weren't at equilibrium. Its shifts at the lowest site missed 22 measured changes in the effective barrier, mostly at unknown densities of dopant, by 0.26 eV, against 0.29 eV for guessing no change, and had the right sign for only 11 of the 15 that were 0.1 eV or more. No measurement tested the segregation energy from the semiconductor's interior, which site is lowest, the barriers themselves, or any value in HSE06 or at the lower density.", "numerical_checks": "In 24 cases at contacts, r²SCAN single points in VASP came within 0.08 eV of our DFT code's for one segregation energy each and any shift, and a finer k-mesh moved those by up to 0.04 eV. A longer search found no lower site for that energy but for a form of Se in Si that only a dense sheet can take. A slab thinner by a fifth moved four dopants' energies at one contact by up to 0.07 eV from the semiconductor's interior and 0.13 eV from the metal's.", "limits": "This is one ordered interface at 0 K, with one dopant atom in each cell. It has no steps, dislocations, vacancies, clusters or second phases, which can dominate a real sample, and nothing tests whether so much of the dopant would dissolve.", "interface": "Calculated figures here are r²SCAN's, unless another method is named. PtSi (MnP type, space group Pnma, with a = 5.61, b = 3.61 and c = 5.95 Å before straining) is laid with its (110) face on Si(111), and its [0 0 1] direction along the semiconductor's [1 0 −1]. The semiconductor has r²SCAN's own lattice, and the contact is strained to fit it, by −2.9% along that direction and −0.1% across it. That leaves it under a mean compression of 2.8 GPa, which a relaxed film lacks. That stress raises a dopant's energy inside the contact by about 0.09 eV for each 5 Å³ that it adds, and does the opposite for one that shrinks the crystal. This orientation was picked because it fits a small cell, and needn't be the one in which a real film grows. Inside the contact, atoms have relaxed 0.09 Å (root mean square) off the strained crystal's sites. The Si ends in a plane of 6 Si. The next plane has 6 Si, and the one over it 5 Pt. At the interface, 3 Si and 1 Pt lie off the contact's own sites, and are counted with it. The bonds from the semiconductor to the contact, up to 1.2 times the sum of the covalent radii, are 6 Si–Si of 2.29 to 2.46 Å. The contact lacks 1 Pt, whose site 3.7 Å over the boundary is empty. The slab has 29 Å of the semiconductor under 16 Å of the contact. The contact's far face is held on the strained crystal's sites, and is bare. Hydrogen closes every bond of the semiconductor's far face. The learned potential PET-MAD searched over where each crystal ends and how the two lie, with single atoms of Pt and Si added or removed, and r²SCAN relaxed 10 of its lowest structures. The lowest of those was taken. Short anneals with that potential then found no lower arrangement of the same atoms, and in r²SCAN another is only 0.17 eV higher. The search may have missed a lower structure, and kept only abrupt ones, so any mixing or further reaction of the two crystals is left out. The structure wasn't compared with a measured one.", "definitions": "The segregation energy is that of the cell with O on the lowest site found at the interface, less that with it on the lowest found in one side's interior, both as an interstitial. It is negative where the dopant prefers the interface, which reaches from about 3.1 Å under the boundary to 3.6 Å over it. The boundary is the height at which Si, below, meets PtSi. The energies in sites count from that lowest site at the interface. Every cell is neutral and has one dopant, so in an interior too the dopants form a sheet. Its carriers can pass to the other side, 1 to 2 nm away, so that reference isn't a bulk crystal's at a set Fermi level. The shift is the doped cell's barrier for electrons less the clean cell's, from the electrostatic potential at the deep atoms of each side, so that it includes any band bending in the first 1 to 2 nm. The barrier for holes changes by as much the other way. A barrier lies between the Fermi level and a band edge of bulk Si, and is negative where the Fermi level is in that band. O was also tried in place of Pt or Si, with DFT only where the potential put that near the lowest. Sites that replace different atoms are compared at the chemical potentials that the crystals Si and PtSi set.", "warnings": ["Some of these results are doubtful; see the notes after them."], "dopant_density_in_1e14_per_cm2": 1.3, "segregation_energy_eV": {"from the interior of Si": {"r2SCAN": -1.06, "HSE06": -1.02}, "from the interior of PtSi": {"r2SCAN": -2.97, "HSE06": -3.18}}, "electron_barrier_shift_eV": {"r2SCAN": -0.06, "HSE06": -0.08}, "lowest_site_at_the_interface": {"relaxed_in": "r2SCAN", "place": "the interface", "sort": "as an interstitial", "height_over_the_boundary_A": 0.4, "neighbours": "2 Si at 1.65 to 1.67 Å"}, "partition_energy_eV": {"inside PtSi less inside Si": {"r2SCAN": 1.91, "HSE06": 2.16}}, "barriers_eV": {"r2SCAN": {"clean": {"for electrons": 0.39, "for holes": 0.38}, "doped": {"for electrons": 0.33, "for holes": 0.44}}, "HSE06": {"clean": {"for electrons": 0.56, "for holes": 0.59}, "doped": {"for electrons": 0.48, "for holes": 0.67}}}, "at_a_lower_density_in_r2SCAN": {"dopant_density_in_1e14_per_cm2": 0.65, "segregation_energy_eV": {"from the interior of Si": -1.13, "from the interior of PtSi": -3.16}, "electron_barrier_shift_eV": 0.0, "neighbours_at_the_interface": "2 Si at 1.65 to 1.67 Å"}, "over_all_sorts_of_site_in_r2SCAN": {"lowest_sort": {"at the interface": "as an interstitial", "inside Si": "as an interstitial", "inside PtSi": "in place of Pt"}, "segregation_energy_eV": {"from the interior of Si": -1.06, "from the interior of PtSi": -1.3}, "electron_barrier_shift_eV": -0.06}, "sites": [{"relaxed_in": "r2SCAN", "place": "the interior of Si", "sort": "as an interstitial", "height_over_the_boundary_A": -15.7, "neighbours": "2 Si at 1.61 Å", "counts_as_the_interface": false, "energy_eV": {"r2SCAN": 1.06, "HSE06": 1.02}}, {"relaxed_in": "r2SCAN", "place": "the interior of Si", "sort": "as an interstitial", "height_over_the_boundary_A": -13.9, "neighbours": "2 Si at 1.61 Å", "counts_as_the_interface": false, "energy_eV": {"r2SCAN": 1.13}}, {"relaxed_in": "r2SCAN", "place": "the interface", "sort": "as an interstitial", "height_over_the_boundary_A": 0.2, "neighbours": "2 Si at 1.62 to 1.66 Å", "counts_as_the_interface": true, "energy_eV": {"r2SCAN": 0.14}, "electron_barrier_shift_eV": {"r2SCAN": 0.0}}, {"relaxed_in": "r2SCAN", "place": "the interface", "sort": "as an interstitial", "height_over_the_boundary_A": 0.4, "neighbours": "2 Si at 1.65 to 1.67 Å", "counts_as_the_interface": true, "energy_eV": {"r2SCAN": 0.0, "HSE06": 0.0}, "electron_barrier_shift_eV": {"r2SCAN": -0.06, "HSE06": -0.08}}, {"relaxed_in": "r2SCAN", "place": "the interface", "sort": "as an interstitial", "height_over_the_boundary_A": 1.0, "neighbours": "2 Si at 1.64 to 1.66 Å", "largest_move_of_another_atom_A": 0.7, "counts_as_the_interface": true, "energy_eV": {"r2SCAN": 0.52}, "electron_barrier_shift_eV": {"r2SCAN": 0.09}}, {"relaxed_in": "r2SCAN", "place": "the interface", "sort": "as an interstitial", "height_over_the_boundary_A": 1.1, "neighbours": "3 Si at 1.76 to 1.82 Å", "largest_move_of_another_atom_A": 0.6, "counts_as_the_interface": true, "energy_eV": {"r2SCAN": 0.14, "HSE06": 0.07}, "electron_barrier_shift_eV": {"r2SCAN": 0.03, "HSE06": 0.05}}, {"relaxed_in": "r2SCAN", "place": "the interior of PtSi", "sort": "in place of Pt", "height_over_the_boundary_A": 8.3, "neighbours": "3 Si at 1.74 to 1.79 Å", "replaces_atom": 188, "moved_off_that_site_A": 1.1, "counts_as_the_interface": false, "energy_eV": {"r2SCAN": 1.3}}, {"relaxed_in": "r2SCAN", "place": "the interior of PtSi", "sort": "in place of Pt", "height_over_the_boundary_A": 8.5, "neighbours": "3 Si at 1.75 to 1.78 Å", "replaces_atom": 187, "moved_off_that_site_A": 1.2, "counts_as_the_interface": false, "energy_eV": {"r2SCAN": 1.46}}, {"relaxed_in": "r2SCAN", "place": "the interior of PtSi", "sort": "as an interstitial", "height_over_the_boundary_A": 9.1, "neighbours": "2 Si at 1.65 to 1.69 Å and 1 Pt at 2.17 Å", "counts_as_the_interface": false, "energy_eV": {"r2SCAN": 2.97, "HSE06": 3.18}}], "change_in_an_electrons_potential_energy": {"about": "In r²SCAN, with the dopant on that lowest site: the median over the other atoms in slices of 4 Å, against the deep atoms of Si.", "height_over_the_boundary_A": [-30, -27, -23, -18, -14, -10, -6, -2, 2, 6, 10, 14, 16], "eV": [0.0, 0.0, 0.0, 0.0, 0.0, 0.0, -0.01, 0.0, 0.05, 0.06, 0.06, 0.06, 0.06]}, "structures": {"about": "Cartesian positions in Å, both relaxed in r²SCAN. The doped one has the lowest site at the interface, and began from PET-MAD's relaxed structure. Atoms count from 1.", "cell": [[0.0, 6.6678, 0.0], [-11.5489, 0.0, 0.0], [0.0, 0.0, 61.2814]], "boundary_z": 38.18, "held_atoms": [1, 2, 8, 9, 15, 16, 22, 23, 29, 30, 36, 37, 43, 44, 45, 46, 47, 48, 179, 180, 181, 182, 183, 184, 185, 203, 204, 205, 206, 207, 208, 209], "clean": ["Si -3.852 2.207 7.995", "Si -1.927 3.318 8.755", "Si -1.927 3.312 11.110", "Si -0.002 4.423 11.896", "Si -0.003 4.419 14.253", "Si -9.627 5.529 15.039", "Si -9.627 5.525 17.397", "Si -5.777 5.540 7.995", "Si -3.852 6.652 8.755", "Si -3.852 6.646 11.109", "Si -1.927 1.089 11.896", "Si -1.927 1.085 14.253", "Si -0.003 2.195 15.039", "Si -0.003 2.191 17.397", "Si -0.002 2.207 7.995", "Si -9.627 3.318 8.755", "Si -9.627 3.312 11.110", "Si -7.702 4.423 11.896", "Si -7.702 4.419 14.253", "Si -5.777 5.529 15.039", "Si -5.777 5.525 17.396", "Si -1.927 5.540 7.995", "Si -0.002 6.652 8.755", "Si -0.002 6.646 11.110", "Si -9.627 1.089 11.896", "Si -9.627 1.085 14.253", "Si -7.702 2.195 15.039", "Si -7.702 2.191 17.397", "Si -7.702 2.207 7.995", "Si -5.777 3.318 8.755", "Si -5.777 3.312 11.109", "Si -3.852 4.423 11.896", "Si -3.852 4.419 14.253", "Si -1.927 5.529 15.039", "Si -1.928 5.524 17.397", "Si -9.627 5.540 7.995", "Si -7.702 6.652 8.755", "Si -7.702 6.646 11.109", "Si -5.777 1.089 11.896", "Si -5.777 1.085 14.253", "Si -3.852 2.195 15.040", "Si -3.852 2.191 17.397", "H -3.852 2.207 6.500", "H -5.777 5.540 6.500", "H -0.002 2.207 6.500", "H -1.927 5.540 6.500", "H -7.702 2.207 6.500", "H -9.627 5.540 6.500", "Si -7.702 6.635 18.183", "Si -7.702 6.631 20.540", "Si -5.777 1.074 21.326", "Si -5.777 1.070 23.684", "Si -3.851 2.179 24.472", "Si -3.851 2.175 26.831", "Si -1.925 3.284 27.621", "Si -1.924 3.279 29.981", "Si 0.004 4.394 30.771", "Si -11.539 4.393 33.133", "Si -9.615 5.519 33.952", "Si -9.627 3.301 18.183", "Si -9.627 3.297 20.540", "Si -7.703 4.408 21.327", "Si -7.704 4.404 23.685", "Si -5.777 5.514 24.467", "Si -5.777 5.509 26.823", "Si -3.851 6.616 27.610", "Si -3.850 6.608 29.966", "Si -1.942 1.057 30.776", "Si -1.953 1.049 33.141", "Si 0.000 2.147 33.860", "Si -3.852 6.635 18.182", "Si -3.853 6.630 20.540", "Si -1.928 1.072 21.326", "Si -1.929 1.067 23.684", "Si -0.005 2.177 24.469", "Si -0.006 2.171 26.826", "Si -9.632 3.282 27.608", "Si -9.634 3.276 29.962", "Si -7.717 4.388 30.742", "Si -7.726 4.386 33.095", "Si -5.800 5.490 33.830", "Si -5.777 3.302 18.183", "Si -5.777 3.298 20.541", "Si -3.852 4.407 21.327", "Si -3.851 4.403 23.685", "Si -1.926 5.512 24.473", "Si -1.924 5.507 26.831", "Si -0.005 6.621 27.628", "Si -0.005 6.619 29.991", "Si -9.616 1.056 30.761", "Si -9.601 1.056 33.121", "Si -7.660 2.169 33.891", "Si -0.003 6.635 18.183", "Si -0.003 6.630 20.540", "Si -9.628 1.073 21.326", "Si -9.628 1.068 23.683", "Si -7.704 2.179 24.467", "Si -7.705 2.174 26.823", "Si -5.781 3.285 27.606", "Si -5.785 3.281 29.960", "Si -3.858 4.380 30.748", "Si -3.864 4.368 33.101", "Si -1.943 5.473 33.883", "Si -1.927 3.301 18.183", "Si -1.927 3.296 20.541", "Si -0.003 4.407 21.327", "Si -0.002 4.402 23.685", "Si -9.629 5.514 24.474", "Si -9.629 5.510 26.834", "Si -7.700 6.620 27.612", "Si -7.696 6.616 29.969", "Si -5.766 1.061 30.747", "Si -5.752 1.060 33.101", "Si -3.867 2.178 33.982", "Si -9.608 5.521 36.344", "Si -7.639 -0.007 37.115", "Si -6.951 -0.052 39.418", "Si -0.013 2.095 36.195", "Si -9.594 3.217 36.851", "Si -9.608 3.187 39.135", "Si -5.817 5.487 36.163", "Si -3.903 6.565 36.942", "Si -4.335 6.084 39.184", "Si -7.605 2.176 36.253", "Si -5.792 3.370 37.217", "Si -5.982 4.201 39.527", "Si -1.959 5.430 36.228", "Si -0.075 6.554 37.040", "Si -0.489 6.509 39.362", "Si -3.883 2.185 36.387", "Si -1.878 3.214 37.075", "Si -1.465 3.092 39.383", "Pt -2.300 5.265 40.411", "Pt -11.103 1.701 40.481", "Pt -11.180 4.496 40.274", "Pt -1.723 0.755 42.190", "Si -10.027 6.392 41.382", "Si -0.925 4.777 42.452", "Si -3.075 2.366 40.935", "Pt -2.536 3.163 43.430", "Pt -11.073 6.275 43.600", "Pt -10.482 2.125 44.845", "Pt -1.793 5.397 45.136", "Si -9.821 4.526 44.544", "Si -1.192 2.918 45.481", "Si -3.062 0.546 44.104", "Si -0.095 2.467 42.759", "Pt -8.281 4.800 40.372", "Pt -5.227 1.336 40.470", "Pt -4.718 3.984 41.656", "Pt -7.609 0.552 41.910", "Si -3.901 6.458 41.647", "Si -6.941 4.788 42.402", "Si -8.968 2.427 41.285", "Pt -8.206 3.086 43.467", "Pt -5.358 6.225 43.523", "Pt -4.724 2.067 44.913", "Pt -7.555 5.384 45.150", "Si -4.067 4.538 44.557", "Si -6.956 2.919 45.561", "Si -8.841 0.473 44.016", "Si -5.951 2.148 42.805", "Pt -2.478 1.158 46.547", "Pt -11.125 4.328 46.629", "Pt -10.481 0.140 48.031", "Pt -1.800 3.454 48.199", "Si -9.838 2.607 47.628", "Si -1.174 0.973 48.625", "Si -3.079 5.241 47.151", "Si -0.178 0.328 45.985", "Pt -2.472 5.855 49.625", "Pt -11.104 2.452 49.676", "Pt -10.495 4.821 51.179", "Pt -1.780 1.503 51.172", "Si -9.821 0.681 50.695", "Si -1.231 5.729 51.818", "Si -3.085 3.313 50.243", "Si -0.193 5.005 49.117", "Pt -2.461 3.920 52.719", "Pt -11.122 0.528 52.673", "Pt -10.461 2.881 54.221", "Pt -1.799 6.273 54.267", "Si -9.849 5.413 53.706", "Si -1.187 3.741 54.781", "Si -3.072 1.388 53.234", "Si -0.204 3.002 52.306", "Pt -8.269 1.156 46.547", "Pt -5.337 4.373 46.639", "Pt -4.711 0.131 48.035", "Pt -7.574 3.476 48.182", "Si -4.054 2.616 47.614", "Si -6.973 0.978 48.618", "Si -8.885 5.240 47.133", "Si -5.983 0.302 45.994", "Pt -8.251 5.853 49.632", "Pt -5.331 2.438 49.654", "Pt -4.718 4.812 51.173", "Pt -7.555 1.508 51.166", "Si -4.046 0.677 50.688", "Si -7.005 5.729 51.817", "Si -8.861 3.320 50.239", "Si -5.976 5.006 49.134", "Pt -8.235 3.920 52.719", "Pt -5.348 0.528 52.673", "Pt -4.686 2.881 54.221", "Pt -7.574 6.273 54.267", "Si -4.074 5.413 53.706", "Si -6.962 3.741 54.781", "Si -8.847 1.388 53.234", "Si -5.978 3.001 52.304"], "doped": ["Si -3.852 2.207 7.883", "Si -1.927 3.318 8.643", "Si -1.926 3.301 10.998", "Si -0.001 4.410 11.784", "Si 0.000 4.397 14.141", "Si -9.624 5.506 14.927", "Si -9.623 5.493 17.285", "Si -5.777 5.540 7.883", "Si -3.852 6.652 8.643", "Si -3.851 6.635 10.998", "Si -1.926 1.077 11.784", "Si -1.925 1.063 14.141", "Si 0.000 2.172 14.927", "Si 0.001 2.159 17.284", "Si -0.002 2.207 7.883", "Si -9.626 3.318 8.643", "Si -9.625 3.301 10.998", "Si -7.700 4.410 11.784", "Si -7.699 4.397 14.141", "Si -5.775 5.506 14.927", "Si -5.774 5.493 17.284", "Si -1.927 5.540 7.883", "Si -0.002 6.652 8.643", "Si -0.001 6.635 10.998", "Si -9.625 1.077 11.784", "Si -9.624 1.063 14.141", "Si -7.699 2.172 14.927", "Si -7.698 2.159 17.284", "Si -7.702 2.207 7.883", "Si -5.777 3.318 8.643", "Si -5.776 3.301 10.998", "Si -3.851 4.410 11.784", "Si -3.850 4.397 14.141", "Si -1.925 5.506 14.927", "Si -1.924 5.493 17.284", "Si -9.626 5.540 7.883", "Si -7.702 6.652 8.643", "Si -7.701 6.635 10.998", "Si -5.776 1.077 11.784", "Si -5.775 1.063 14.141", "Si -3.850 2.172 14.927", "Si -3.849 2.159 17.284", "H -3.852 2.207 6.388", "H -5.777 5.540 6.388", "H -0.002 2.207 6.388", "H -1.927 5.540 6.388", "H -7.701 2.207 6.388", "H -9.626 5.540 6.388", "Si -7.698 6.602 18.071", "Si -7.697 6.589 20.428", "Si -5.772 1.031 21.215", "Si -5.771 1.019 23.573", "Si -3.846 2.128 24.361", "Si -3.844 2.117 26.720", "Si -1.916 3.223 27.510", "Si -1.913 3.211 29.872", "Si 0.012 4.325 30.669", "Si -11.531 4.318 33.038", "Si -9.611 5.445 33.860", "Si -9.623 3.268 18.070", "Si -9.622 3.255 20.427", "Si -7.697 4.364 21.213", "Si -7.697 4.352 23.571", "Si -5.771 5.461 24.355", "Si -5.769 5.450 26.712", "Si -3.842 6.556 27.496", "Si -3.837 6.543 29.851", "Si -1.921 0.984 30.656", "Si -1.920 0.967 33.018", "Si 0.011 2.079 33.784", "Si -3.849 6.602 18.070", "Si -3.848 6.589 20.428", "Si -1.923 1.030 21.214", "Si -1.923 1.016 23.572", "Si 0.002 2.125 24.357", "Si 0.002 2.111 26.714", "Si -9.625 3.222 27.498", "Si -9.629 3.208 29.855", "Si -7.711 4.323 30.634", "Si -7.723 4.315 32.989", "Si -5.790 5.414 33.724", "Si -5.774 3.268 18.070", "Si -5.773 3.255 20.428", "Si -3.847 4.364 21.213", "Si -3.846 4.351 23.571", "Si -1.921 5.458 24.356", "Si -1.919 5.445 26.713", "Si 0.002 6.555 27.504", "Si 0.002 6.542 29.863", "Si -9.620 0.982 30.638", "Si -9.618 0.970 32.993", "Si -7.679 2.077 33.732", "Si 0.001 6.602 18.071", "Si 0.002 6.588 20.428", "Si -9.622 1.030 21.214", "Si -9.622 1.017 23.571", "Si -7.697 2.127 24.356", "Si -7.698 2.116 26.713", "Si -5.773 3.226 27.498", "Si -5.775 3.217 29.854", "Si -3.846 4.318 30.637", "Si -3.847 4.302 32.991", "Si -1.930 5.402 33.800", "Si -1.924 3.268 18.070", "Si -1.923 3.254 20.428", "Si 0.002 4.363 21.213", "Si 0.004 4.350 23.571", "Si -9.621 5.460 24.358", "Si -9.621 5.448 26.716", "Si -7.694 6.559 27.498", "Si -7.692 6.548 29.854", "Si -5.758 0.991 30.628", "Si -5.745 0.981 32.980", "Si -3.833 2.093 33.817", "Si -9.603 5.448 36.260", "Si -7.628 -0.093 37.030", "Si -6.997 -0.056 39.380", "Si 0.008 2.038 36.135", "Si -9.569 3.153 36.807", "Si -9.587 3.209 39.109", "Si -5.801 5.423 36.061", "Si -3.890 6.498 36.850", "Si -4.289 6.145 39.127", "Si -7.646 2.057 36.073", "Si -5.773 3.210 36.873", "Si -5.965 4.375 39.715", "Si -1.940 5.362 36.156", "Si -0.061 6.497 36.981", "Si -0.485 6.505 39.312", "Si -3.815 2.085 36.195", "Si -1.866 3.151 37.011", "Si -1.490 3.083 39.348", "Pt -2.307 5.275 40.356", "Pt -11.111 1.699 40.450", "Pt -11.196 4.488 40.240", "Pt -1.724 0.754 42.180", "Si -10.067 6.394 41.377", "Si -0.926 4.801 42.417", "Si -3.092 2.351 40.929", "Pt -2.524 3.179 43.425", "Pt -11.081 6.286 43.599", "Pt -10.485 2.147 44.821", "Pt -1.791 5.411 45.144", "Si -9.826 4.542 44.547", "Si -1.185 2.937 45.478", "Si -3.053 0.573 44.106", "Si -0.103 2.481 42.735", "Pt -8.316 4.820 40.443", "Pt -5.207 1.244 40.493", "Pt -4.693 3.995 41.691", "Pt -7.613 0.572 41.907", "Si -3.891 6.415 41.676", "Si -6.916 4.821 42.445", "Si -8.978 2.433 41.262", "Pt -8.211 3.112 43.450", "Pt -5.348 6.269 43.574", "Pt -4.729 2.104 44.903", "Pt -7.559 5.403 45.159", "Si -4.056 4.557 44.575", "Si -6.967 2.940 45.549", "Si -8.848 0.492 44.010", "Si -5.960 2.161 42.797", "Pt -2.478 1.180 46.532", "Pt -11.123 4.336 46.639", "Pt -10.483 0.156 48.021", "Pt -1.800 3.458 48.208", "Si -9.840 2.615 47.635", "Si -1.177 0.984 48.618", "Si -3.079 5.246 47.155", "Si -0.175 0.349 45.977", "Pt -2.472 5.866 49.621", "Pt -11.105 2.454 49.687", "Pt -10.493 4.829 51.175", "Pt -1.782 1.506 51.175", "Si -9.820 0.682 50.695", "Si -1.233 5.732 51.816", "Si -3.087 3.318 50.247", "Si -0.192 5.016 49.115", "Pt -2.461 3.920 52.719", "Pt -11.122 0.528 52.674", "Pt -10.461 2.881 54.221", "Pt -1.799 6.273 54.267", "Si -9.849 5.413 53.706", "Si -1.187 3.741 54.781", "Si -3.072 1.388 53.234", "Si -0.202 3.006 52.303", "Pt -8.275 1.177 46.530", "Pt -5.339 4.364 46.654", "Pt -4.708 0.144 48.022", "Pt -7.576 3.473 48.197", "Si -4.054 2.617 47.630", "Si -6.971 0.990 48.609", "Si -8.884 5.246 47.140", "Si -5.986 0.328 45.999", "Pt -8.250 5.865 49.619", "Pt -5.332 2.441 49.672", "Pt -4.718 4.822 51.171", "Pt -7.556 1.507 51.172", "Si -4.046 0.678 50.689", "Si -7.007 5.731 51.813", "Si -8.862 3.321 50.246", "Si -5.974 5.016 49.128", "Pt -8.235 3.920 52.719", "Pt -5.348 0.528 52.674", "Pt -4.686 2.881 54.221", "Pt -7.573 6.273 54.267", "Si -4.074 5.413 53.706", "Si -6.962 3.741 54.781", "Si -8.847 1.388 53.234", "Si -5.976 3.003 52.304", "O -5.919 3.225 38.535"]}, "notes_on_the_results": {"warnings": ["Inside PtSi, r²SCAN puts O 1.67 eV lower in place of Pt, so the main value from there isn't counted from its lowest site.", "In r²SCAN the segregation energy from PtSi changes by −0.19 eV at the lower density, so the main value isn't a lone dopant's."]}, "run_times": ["r²SCAN relaxation in our DFT code, 45 runs (210 to 211 atoms): 278 to 904 s each on 16 vCPUs (AMD EPYC, Intel Xeon).", "search of the dopant's sites with the learned potential PET-MAD (210 atoms): 1,020 s on 16 vCPUs (Intel Xeon).", "r²SCAN single point in our DFT code, 24 runs (2 to 211 atoms): 3 to 901 s each on 16 vCPUs (AMD EPYC).", "HSE06 single point in our DFT code, 5 runs (210 to 211 atoms): 318 to 411 s each on 32 vCPUs (AMD EPYC).", "HSE06 single point in our DFT code, 5 runs (210 to 211 atoms): 198 to 230 s each on 16 vCPUs (AMD EPYC).", "r²SCAN relaxation in our DFT code, 4 runs (420 to 421 atoms): 628 to 974 s each on 32 vCPUs (AMD EPYC).", "r²SCAN single point in our DFT code, 4 runs (420 to 421 atoms): 412 to 660 s each on 32 vCPUs (AMD EPYC).", "r²SCAN band edges of a bulk crystal in our DFT code, 2 runs (2 atoms): 5 s each on 16 vCPUs (AMD EPYC).", "HSE06 band edges of a bulk crystal in our DFT code (2 atoms): 7 s on 16 vCPUs (AMD EPYC)."]}